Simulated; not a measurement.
{"formula": "Mg7FeSi4O16", "space_group": "P-1", "property": "lattice thermal conductivity", "of": {"temperature_K": 300}, "method": {"name": "the phonons' Boltzmann equation with three-phonon, four-phonon and isotope scattering but none by spins, and wave-like tunnelling between branches, on forces from r²SCAN+U", "program": "The DFT code, phono3py 4.13 and FourPhonon 1.3, with our own scripts for the force constants", "known_error": "In our test of r²SCAN near 300 K on 44 crystals that are bonded in three dimensions, it lay typically 13% above single crystals' measured values and 50% above polycrystals', and one in ten was off by a factor of 2. None of those was a metal or a magnet, or held hydrogen."}, "notes": ["The crystal is taken as perfectly ordered, and any mixing of its elements on one kind of site, as in a solid solution, would usually lower the conductivity, and greatly if their masses differ widely.", "The conductivity is a mean over directions, for the perfect lattice as it is at 0 K, whether or not that survives to this temperature.", "The force constants were fitted to the forces in 142 randomly displaced supercells, with Born charges found by perturbation theory with PBEsol+U, on the crystal as relaxed in that, with a U of 3.5 eV on Fe.", "The forces are those of the ferromagnetic state that was calculated, at 0 K. Heat that the spins carry is left out, and so is their scattering of phonons. That scattering would lower the lattice's part, above all where the spins are disordered. In our test at 300 K, MnF₂, MnO and MnTe, and NiO and Fe₂O₃ with a U, came out at 0.7 to 1.4 times their measured conductivities, but Cr₂O₃ at 3.4 times.", "The strongest bonds set the cubic forces' share, which says little of a loosely held atom.", "The carriers' medians are weighted by the heat that each mode carries, and that of the free path needn't be the product of the other two. These medians follow whichever modes still carry the heat, so more scattering can raise them.", "The carriers' speed along a direction is only its part that way, and the figures that name no direction are of the mean.", "Branches are counted from the lowest at each wavevector.", "The phonons' mesh has 189 wavevectors, and a listed mode's share of the heat is that of all its equivalent wavevectors together. The modes nearest Γ also stand for the longer waves that the mesh misses, so their shares, and those of the lowest frequencies, depend on the mesh.", "Tunnelling between branches is in the conductivity, and is left out of the shares of the heat and of the medians.", "An element's sites are numbered in the order in which the structure lists them.", "The heat capacity and the diffusivity too are the vibrations' alone.", "Wavevectors q are in the reciprocal axes of the conventional cell.", "The remaining notes are on the crystal's structure and ground state.", "In our tests on oxides, the gap in r²SCAN with a U missed measured ones by 0.5 eV on average, and was about as often too wide as too narrow.", "r²SCAN+U can choose the wrong magnetic order, or give one to a crystal that really has none."], "caution": "The crystal's structure or ground state is in some doubt; see the notes after the results.", "values": {"conductivity_W_per_m_K": 8.1, "conductivity_by_axis_W_per_m_K": {"a": 10, "b": 9.3, "c": 4.6}, "isotopically_pure_conductivity_W_per_m_K": 8.2, "conductivity_in_100_nm_grains_W_per_m_K": 5.7, "conductivity_by_axis_within_one_100_nm_grain_W_per_m_K": {"a": 7.1, "b": 6.7, "c": 3.3}, "frequency_below_which_heat_is_carried_in_100_nm_grains_cm-1": {"50%": 120, "90%": 261}, "percent_of_heat_by_the_lowest_three_branches_in_100_nm_grains": 55, "lattice_thermal_diffusivity_mm2_per_s": 3.0, "isochoric_heat_capacity_MJ_per_m3_K": 2.7, "heat_carriers": {"median_free_path_nm": 28, "median_speed_km_per_s": 4.4, "median_lifetime_ps": 6.2, "percent_of_heat_capacity_that_carries_half_the_heat": 0.86}, "heat_carriers_along_the_best_direction": {"median_speed_km_per_s": 3.3, "median_lifetime_ps": 6.7, "percent_of_heat_capacity_that_carries_half_the_heat": 0.57}, "heat_carriers_along_the_worst_direction": {"median_speed_km_per_s": 3.0, "median_lifetime_ps": 7.8, "percent_of_heat_capacity_that_carries_half_the_heat": 0.28}, "frequency_below_which_heat_is_carried_cm-1": {"50%": 95, "90%": 221}, "percent_of_heat_by_frequency_cm-1": {"0 to 50": 7, "50 to 100": 45, "100 to 150": 22, "150 to 200": 12, "200 to 250": 5, "250 to 300": 2, "300 to 350": 1, "over 350": 4}, "percent_of_heat_by_branch": {"1": 19, "2": 30, "3": 19, "4": 7, "5": 4, "6": 3, "7 to 84": 19}, "modes_that_carry_the_most_heat": [{"branch": 3, "at": "q = (1/9, 0, 0)", "equivalent_wavevectors": 2, "frequency_cm-1": 76, "speed_km_per_s": 9.5, "lifetime_ps": 25, "percent_of_heat": 6.8}, {"branch": 3, "at": "q = (0, 1/7, 0)", "equivalent_wavevectors": 2, "frequency_cm-1": 66, "speed_km_per_s": 8.0, "lifetime_ps": 20, "percent_of_heat": 4.0}, {"branch": 2, "at": "q = (1/9, 1/7, 0)", "equivalent_wavevectors": 2, "frequency_cm-1": 59, "speed_km_per_s": 5.2, "lifetime_ps": 36, "percent_of_heat": 2.7}, {"branch": 2, "at": "q = (1/9, −1/7, 0)", "equivalent_wavevectors": 2, "frequency_cm-1": 60, "speed_km_per_s": 5.2, "lifetime_ps": 33, "percent_of_heat": 2.6}, {"branch": 2, "at": "q = (1/9, 0, 1/3)", "equivalent_wavevectors": 2, "frequency_cm-1": 67, "speed_km_per_s": 4.8, "lifetime_ps": 30, "percent_of_heat": 2.5}, {"branch": 2, "at": "q = (1/9, 0, −1/3)", "equivalent_wavevectors": 2, "frequency_cm-1": 68, "speed_km_per_s": 4.8, "lifetime_ps": 29, "percent_of_heat": 2.4}, {"branch": 1, "at": "q = (0, 1/7, 0)", "equivalent_wavevectors": 2, "frequency_cm-1": 37, "speed_km_per_s": 4.7, "lifetime_ps": 25, "percent_of_heat": 1.8}, {"branch": 1, "at": "q = (1/9, 0, 0)", "equivalent_wavevectors": 2, "frequency_cm-1": 37, "speed_km_per_s": 4.7, "lifetime_ps": 26, "percent_of_heat": 1.7}], "heat_capacity_weighted_anharmonic_linewidth_percent_of_frequency": 1.4, "cubic_forces_at_classical_thermal_displacements_percent_of_harmonic": 14, "four_phonon_percent_of_heat_carrying_phonons_scattering": 4, "tunnelling_percent_of_conductivity": 7}, "structure": {"cell": {"a": 4.771, "b": 5.98, "c": 10.219, "alpha": 89.87, "beta": 89.87, "gamma": 89.7}, "sites": [["Mg", "1a", 0, 0, 0], ["Mg", "1c", 0, 0.5, 0], ["Mg", "1f", 0.5, 0, 0.5], ["Mg", "2i", 0.0095, 0.7494, 0.2757], ["Mg", "2i", 0.493, 0.7506, 0.7784], ["Fe", "1h", 0.5, 0.5, 0.5], ["Si", "2i", 0.0721, 0.2463, 0.4035], ["Si", "2i", 0.4261, 0.2499, 0.9064], ["O", "2i", 0.2107, 0.2469, 0.5519], ["O", "2i", 0.2146, 0.4621, 0.3315], ["O", "2i", 0.2255, 0.029, 0.3367], ["O", "2i", 0.2348, 0.7502, 0.0909], ["O", "2i", 0.2676, 0.7542, 0.5954], ["O", "2i", 0.277, 0.0338, 0.8372], ["O", "2i", 0.2773, 0.249, 0.0531], ["O", "2i", 0.2779, 0.4679, 0.8376]], "relaxed_in": "r²SCAN+U (U = 2.5 eV on Fe)", "starting_structure": "a calculated one from the Materials Project"}, "ground_state": {"method": "r²SCAN+U", "program": "dft", "energy_above_hull_meV_per_atom": 1, "magnetic_order": "ferromagnetic", "kind_of_order_is_decided_in_this_method": false}, "notes_on_the_results": {"notes": ["The conductivity would be 4% higher without four-phonon scattering, and unchanged in the relaxation-time approximation.", "Our own correction for the longest sound waves, which phono3py's mesh samples poorly, gives 14% of the conductivity.", "The grains' walls are taken to scatter every phonon. The conductivity in grains includes 0.60 W/(m K) of tunnelling, which was calculated again with the walls' scattering added to the modes' widths. The values by axis within one grain include tunnelling.", "Tunnelling isn't calculated again for the mean values without four-phonon scattering and with one isotope of each element, but is held at 0.59 W/(m K).", "By the fitted force constants, the lowest optical mode at Γ is 95 cm⁻¹, moving the atoms mostly along b, with 35% of its kinetic energy on O, 29% on Mg, 19% on Fe and 17% on Si (10% on Si2); and the lowest mode of the waves that double the cell, at q = (0, 0, 1/2), is 63 cm⁻¹, moving the atoms mostly along b, with 38% of its kinetic energy on O (10% on O1), 23% on Fe, 21% on Mg (11% on Mg4) and 17% on Si (17% on Si1). A mode can be low because its atoms are heavy, so these shares needn't show which atom is held most loosely.", "A separate calculation of its harmonic spectrum, by frozen waves, found no imaginary mode at its own wavevectors.", "The remaining notes are on the crystal's structure and ground state.", "The magnetic order is undecided, since the lowest states are too close to rank with confidence.", "The gap depends on the order: in r²SCAN+U and on the same k-points, another state, with opposed spins and no net moment, has a gap that is 0.10 eV wider."]}, "run_times": {"this_property": ["Drawing of randomly displaced supercells: 5 s on 4 vCPUs (Intel Xeon).", "r²SCAN+U single point, 146 runs (spin-polarised): from 19 s (84 atoms, 4 k-points) to 3.9 min (112 atoms, 2×2×2 k-mesh) on 16 vCPUs, summing to 2.5 h.", "PBEsol+U single point, 3 runs (28 atoms, spin-polarised): from 13 s to 22 s (both of those: 32 k-points) on 16 vCPUs, summing to 52 s.", "PBEsol+U search for the lowest filling of the orbitals (28 atoms, 12 k-points, spin-polarised, light settings): 36 s on 4 vCPUs (Intel Xeon).", "PBEsol+U relaxation (28 atoms, 32 k-points, spin-polarised, 5 steps): 22 s on 16 vCPUs (Intel Xeon).", "PBEsol+U single point with band energies, 2 runs (28 atoms, 128 k-points, spin-polarised): 20 s (bands at 29 k-points) and 73 s (bands at 139 k-points) on 16 vCPUs.", "PBEsol+U DFPT permittivity and Born charges with their ground state (28 atoms, 32 k-points, further k-points of its own for the field's response, spin-polarised): 3.1 min on 16 vCPUs (Intel Xeon).", "phono3py and FourPhonon, phonon Boltzmann transport with three-phonon scattering and randomly sampled four-phonon processes, after a fit of force constants to given forces (28 atoms, 189 three-phonon q-points): 22 min on 32 vCPUs (AMD EPYC).", "Together these used 53 vCPU-hours."]}}